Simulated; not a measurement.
{"formula": "CuMg4O5", "space_group": "C2/m", "property": "band gap", "method": {"name": "HSE06, without phonons or spin–orbit coupling", "program": "dft", "known_error": "In our tests on nine magnetic oxides of copper, HSE06's gap was always wider than the measured one, by 1.4 eV on average."}, "notes": ["Whether the gap is direct is judged in the zone of the magnetic cell, which is 4 times as large as the crystal's primitive cell and folds its bands.", "Excitations within a partly filled d shell can absorb light far below this gap.", "The remaining notes are on the crystal's structure and ground state.", "r²SCAN can choose the wrong magnetic order, or give one to a crystal that really has none."], "caution": "The crystal's structure or ground state is in some doubt; see the notes after the results.", "structure": {"cell": {"a": 15.136, "b": 4.151, "c": 3.013, "beta": 97.67}, "sites": [["Cu", "2a", 0, 0, 0], ["Mg", "4i", 0.2007, 0, 0.2177], ["Mg", "4i", 0.3995, 0, 0.3806], ["O", "2b", 0, 0.5, 0], ["O", "4i", 0.1038, 0, 0.6681], ["O", "4i", 0.2999, 0, 0.7848]], "relaxed_in": "r²SCAN", "starting_structure": "a calculated one from the Alexandria database"}, "values": {"band_gap_eV": 3.63, "gap_type": "indirect", "least_direct_gap_eV": 3.68, "sizes_of_the_largest_moments_within_atomic_spheres_μB": {"Cu": 0.72}}, "ground_state": {"method": "r²SCAN", "program": "dft", "energy_above_hull_meV_per_atom": 37, "band_gap_eV": 1.13, "magnetic_order": "antiferromagnetic"}, "notes_on_the_results": {"notes": ["The remaining notes are on the crystal's structure and ground state.", "The crystal's relaxation began in space group Immm with 10 atoms in the primitive cell, and didn't keep that symmetry.", "Against the structure on which the magnetic orders were first compared, the lowest one's relaxation strains the crystal by up to 4.4% and shifts atoms by up to 0.19 Å."]}, "run_times": {"this_property": ["HSE06 single point with band energies (40 atoms, 3×3×3 k-mesh, bands at 9 k-points, spin-polarised): 85 s on 32 vCPUs (AMD EPYC)."]}}